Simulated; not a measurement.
{"formula": "C9H10ClNO", "space_group": "P-1", "property": "effective masses", "method": {"name": "r²SCAN+rVV10 without spin–orbit coupling or phonons, as the bare bands' conductivity masses, averaged over each edge's carriers at 300 K", "program": "The DFT code and BoltzTraP2 26.3.1"}, "notes": ["A carrier's mass is the harmonic mean over directions.", "The distance to the next band is the least at one k-point, among the states within 0.1 eV of the edge.", "Coordinates of k are in the reciprocal axes of the conventional cell.", "The remaining notes are on the crystal's structure and ground state.", "In a crystal of molecules, the gap in r²SCAN+rVV10 was typically 35 to 45% narrower than by G₀W₀ in our tests."], "values": {"electron_mass_mₑ": 5.3, "electron_masses_by_direction_mₑ": {"at 24° from the normal to the ac plane": 3.1, "at 13° from [01−1]": 6.1, "at 7° from the normal to the bc plane": 12}, "electron_density_of_states_mass_mₑ": 6.5, "effective_density_of_conduction_states_at_300_K_per_cm3": 4.2e+20, "conduction_bottom_at": "near k = (0.35, −0.38, 0.24)", "distance_to_the_next_conduction_band_eV": 0.31, "hole_mass_mₑ": 5.5, "hole_masses_by_direction_mₑ": {"at 9° from a": 2.5, "at 16° from c": 8.9, "at 6° from the normal to the ac plane": 42}, "hole_density_of_states_mass_mₑ": 6.7, "effective_density_of_valence_states_at_300_K_per_cm3": 4.3e+20, "valence_top_at": "zone-boundary point k = (0, 0.5, −0.5)", "distance_to_the_next_valence_band_eV": 0.0}, "structure": {"cell": {"a": 6.218, "b": 6.887, "c": 10.181, "alpha": 98.28, "beta": 95.95, "gamma": 104.86}, "sites": [["C", "2i", 0.0303, 0.2663, 0.1219], ["C", "2i", 0.0326, 0.758, 0.0206], ["C", "2i", 0.0808, 0.7767, 0.6611], ["C", "2i", 0.0927, 0.2823, 0.7609], ["C", "2i", 0.1426, 0.3095, 0.4011], ["C", "2i", 0.1369, 0.796, 0.7972], ["C", "2i", 0.2636, 0.3521, 0.1829], ["C", "2i", 0.2715, 0.8466, 0.0839], ["C", "2i", 0.3083, 0.3729, 0.3253], ["H", "2i", 0.009, 0.1256, 0.7121], ["H", "2i", -0.0063, 0.3815, 0.7288], ["H", "2i", 0.1825, 0.3228, 0.5087], ["H", "2i", 0.2594, 0.3301, 0.7325], ["H", "2i", 0.2848, 0.3634, 0.9611], ["H", "2i", 0.2934, 0.8505, 0.1916], ["H", "2i", 0.3111, 0.8588, 0.8419], ["H", "2i", 0.3314, 1.0026, 0.0653], ["H", "2i", 0.3757, 0.7573, 0.0385], ["H", "2i", 0.4817, 0.436, 0.3724], ["O", "2i", 0.4232, 0.4054, 0.1145], ["N", "2i", 0.1246, 0.2998, 0.9056], ["Cl", "2i", 0.2849, 0.8693, 0.5632]], "relaxed_in": "r²SCAN+rVV10", "starting_structure": "a measured one from the Crystallography Open Database"}, "ground_state": {"method": "r²SCAN+rVV10", "program": "dft", "energy_above_hull_meV_per_atom": 232, "magnetic_order": "none"}, "notes_on_the_results": {"notes": ["The remaining notes are on the crystal's structure and ground state.", "Its volume ends 8% smaller than in the measured structure from which it began. The calculation leaves out thermal and zero-point expansion."], "on_the_method": {"known_error": "We have no test on crystals of molecules or on bands as narrow as its electrons' and holes', whose masses depend strongly on the functional, and whose real carriers often hop as small polarons."}}, "run_times": {"this_property": ["r²SCAN+rVV10 single point with band energies, 6 runs (44 atoms, 24 k-points): from 7 s (bands at 1 k-point) to 50 s (bands at 320 k-points) on 16 vCPUs (Intel Xeon), summing to 2.6 min.", "BoltzTraP2, band interpolation and Boltzmann transport (44 atoms, 4 bands, 342 irreducible k-points): 4 s on 4 vCPUs (Intel Xeon).", "Together these used 42 vCPU-minutes."]}}